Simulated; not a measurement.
{"formula": "Sr2RhHfO6", "space_group": "Fm-3m", "property": "optical response and colour of a metal", "method": {"name": "r²SCAN", "program": "dft", "known_error": "In our tests on 21 metals, its reflectance near 633 nm missed the measured one by 4 percentage points in the median, but by 19 to 28 in copper, TiN and AuAl₂, and in an earlier test by 38 in VN."}, "notes": ["The spectrum is that of independent particles, without local fields or spin–orbit coupling. The free electrons' damping isn't calculated, but taken as 0.1 eV. The transitions between bands are smeared by 0.1 eV, and their lifetimes, which would smooth peaks and dips, are left out.", "A reflectance is a flat surface's at normal incidence, and the colour is that of its mirror reflection in daylight. They and ε are means over polarisations. The film is free-standing and has that mean ε, and the sunlight is AM1.5G. The sphere is far smaller than the wavelength, and a value for a range is a mean over photon energy.", "These are the figures of the magnetic order that is given, and can change much with that order. The plasma energy and colour can be far off if the moments are false.", "The lowest plasmon is taken as the first energy at which ε₁ rises through zero with an ε₂ under 2, or under 5 if that zero is sharp. The strongest peak of energy loss can lie far higher.", "The remaining notes are on the crystal's structure and ground state.", "Without a U, r²SCAN can turn an insulating oxide or halide with moments into a metal.", "The magnetic orders were compared without spin–orbit coupling, which is strong on Rh, and can change which is lowest.", "r²SCAN can give a metal moments that are too large, or that the real one lacks, and can choose the wrong order."], "caution": "The crystal's structure or ground state is in some doubt; see the notes after the results.", "values": {"unscreened_plasma_energy_of_free_electrons_eV": 2.01, "lowest_plasmon_eV": 0.97, "interband_onset_eV": null, "width_of_clear_window_above_plasmon_eV": 3.23, "reflectance_percent": {"450 nm": 15, "550 nm": 15, "633 nm": 13, "650 nm": 13}, "permittivity_at_633_nm": {"ε1": 4.6, "ε2": 0.3}, "interband_ε2": {"0.5 eV": 1.0, "0.75 eV": 0.2, "1 eV": 0.06, "1.25 eV": 0.01, "1.5 eV": 0.02, "2 eV": 0.3, "3 eV": 0.8, "5 eV": 4.0}, "colour_CIELAB": {"L*": 45, "a*": -2, "b*": 0, "C*": 2}, "sunlight_absorbed_by_an_opaque_piece_percent": 81, "daylight_through_a_10_nm_film_percent": 89, "absorption_of_a_small_sphere_in_water_um2_per_um3": {"400 to 700 nm": 2.6, "700 to 1350 nm": 1.3}, "mean_interband_ε2_from_800_to_2500_nm": 0.16}, "structure": {"cell": {"a": 8.019}, "sites": [["Sr", "8c", 0.25, 0.25, 0.25], ["Rh", "4a", 0, 0, 0], ["Hf", "4b", 0.5, 0.5, 0.5], ["O", "24e", 0.2456, 0, 0]], "relaxed_in": "r²SCAN", "starting_structure": "a calculated one from the Alexandria database"}, "ground_state": {"method": "r²SCAN", "program": "dft", "energy_above_hull_meV_per_atom": 9, "magnetic_order": "ferromagnetic"}, "notes_on_the_results": {"notes": ["With the transitions between bands, the lowest plasmon lies at 0.97 eV, where the mean ε₁ rises through zero and ε₂, with the free electrons' part, is 0.51.", "Up to 8 eV, the mean ε₂ of the transitions between bands has local peaks of 0.95 at 2.6 eV, 7.3 at 5.4 eV and 6.7 at 7.3 eV. It is already over 1 at 0.3 eV, the lowest energy that is looked at, so no onset is given. But it falls under 1 higher up. Counting only energies below 5 eV, it stays there longest from 0.51 eV, and that stretch ends at 4.19 eV. It stays under 1 from the plasmon up to 4.19 eV, which is a clear window of 3.23 eV.", "Between 0.5 and 5 eV, a small sphere of it in water absorbs with its most prominent peak at 0.75 eV, where its cross-section for each volume is 70 μm² per μm³ and ε is −3.5 + 1.1i. The sphere's plasmon needs ε₁ near −3.5 and a small ε₂.", "The remaining notes are on the crystal's structure and ground state.", "The Rh ions lie on a symmetry axis and, by a rough count from the net moment, may have their d level partly filled. Uniform strains that split it led to no clearly lower state, but no run started from a Jahn–Teller distortion that alternates from ion to ion. So r²SCAN could have missed a gap that needs such a distortion, or an order of the orbitals or charges."]}, "run_times": {"this_property": ["r²SCAN single point with independent-particle optics (10 atoms, 1,024 k-points, 112 bands, k·p interpolation between the k-points, spin-polarised): 97 s on 4 vCPUs (AMD EPYC)."]}}